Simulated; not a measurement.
{"formula": "RuAs3", "space_group": "P-1", "property": "refractive index and optical absorption", "method": {"name": "r²SCAN by independent particles, moved to HSE06's gap, without excitons, local fields, phonons or spin–orbit coupling", "program": "dft", "known_error": "In our tests on 54 crystals with direct gaps over 1.2 eV, it missed the refractive index measured below the gap by 3% on average, while Abbe numbers were about a quarter too high, and absorption near the edge was often only half the measured."}, "notes": ["The onsets share the error of HSE06's gap. In our tests on 13 compounds of Ru, Rh or Os without moments, to which it gave under 2.3 eV, HSE06's gap was always wider than the measured one, by 0.35 eV on average.", "Coordinates of k are in the reciprocal axes of the conventional cell."], "structure": {"cell": {"a": 6.222, "b": 6.33, "c": 8.641, "alpha": 111.36, "beta": 97.19, "gamma": 106.86}, "sites": [["Ru", "2i", 0.2214, 0.088, 0.4585], ["Ru", "2i", 0.2784, 0.8077, 0.8712], ["As", "2i", 0.1463, 0.3673, 0.154], ["As", "2i", 0.175, 0.0609, 0.7266], ["As", "2i", 0.1888, 0.5029, 0.5658], ["As", "2i", 0.3029, 0.4811, 0.9427], ["As", "2i", 0.3312, 0.0847, 0.1795], ["As", "2i", 0.3526, 0.739, 0.4153]], "relaxed_in": "r²SCAN", "starting_structure": "a guess, made by putting other elements into another crystal's structure, and relaxing or resizing it with learned potentials"}, "values": {"refractive_index_at_long_wavelengths": 4.07, "electronic_permittivity": 16.6, "refractive_index_at_589_nm": 4.98, "refractive_index_at_589_nm_by_polarisation": {"at 11° from a": 4.77, "nearly perpendicular to the ac plane": 4.98, "at 14° from c": 5.18}, "birefringence_at_long_wavelengths": 0.273, "birefringence_at_589_nm": 0.414, "abbe_number": null, "onset_of_direct_absorption_at_1_per_μm_eV": 1.59, "onset_above_band_gap_eV": 0.14, "onset_of_direct_absorption_at_10_per_μm_eV": 1.88, "direct_absorption_at_589_nm_per_μm": 16, "efficiency_of_an_ideal_solar_cell_0.5_μm_thick_by_direct_absorption_percent": 27.2}, "ground_state": {"method": "r²SCAN", "program": "dft", "energy_above_hull_meV_per_atom": 27, "magnetic_order": "none"}, "notes_on_the_results": {"notes": ["Every transition is moved up by 0.53 eV, which makes the least direct gap 1.56 eV, as in HSE06. The band gap in HSE06 is 1.44 eV, and without phonons nothing is absorbed between the two.", "The transition across r²SCAN's least direct gap, at a point near k = (0.3, −0.52, 0.29), is weak: its Kane energy 2|p|²/m is 0.39 eV, as a mean over polarisations. The first transition at that point whose mean Kane energy is 1 eV or more lies 1.46 eV higher.", "Some polarisation reaches 1 per μm at 1.56 eV, and at 1.70 eV all of them do, a spread of 0.14 eV. The first polarisation lies at 8° from b and the last at 50° from a, 86° apart.", "Up to 9 eV, the mean ε₂, smoothed, has a peak of 25 at 3.8 eV.", "Light of 589 nm lies above the direct gap, so the index there is the real part of a complex one, which we haven't tested and which can change fast with the wavelength. The mean index doesn't rise from 656 nm to 486, where it is 4.96 and 4.84, so it has no Abbe number.", "Sunlight (AM1.5G) offers 31.1 mA/cm² above the band gap of 1.44 eV, of which a film 500 nm thick on a mirror, with no reflection at its front, absorbs 25.9 by direct transitions. With only the radiative loss of a perfect absorber with that gap, a film's efficiency would be 27.2%.", "The remaining notes are on the crystal's structure and ground state.", "At its size, the gap in r²SCAN is typically 20 to 40% too narrow, by our tests, and can be under half the real one."]}, "run_times": {"this_property": ["HSE06 single point with band energies (16 atoms, 60 k-points, bands at 11 k-points): 54 s on 32 vCPUs (AMD EPYC).", "r²SCAN single point with independent-particle optics, 2 runs (16 atoms, 120 k-points): 32 s (1 k-point for the optics, 43 empty bands) and 14 min (78 empty bands) on 16 vCPUs (AMD EPYC).", "Together these used 4.2 vCPU-hours."]}}